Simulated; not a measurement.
{"formula": "K2ThTe3O12", "space_group": "Pnma", "property": "effective masses", "method": {"name": "r²SCAN without spin–orbit coupling or phonons, as the bare bands' conductivity masses, averaged over each edge's carriers at 300 K", "program": "The DFT code and BoltzTraP2 26.3.1"}, "notes": ["A carrier's mass is the harmonic mean over directions.", "The distance to the next band is the least at one k-point, among the states within 0.1 eV of the edge.", "A density-of-states mass gives the effective density of states at 300 K, and can lie under the conductivity mass where a band isn't parabolic.", "In reality an actinide's 5f bands are much changed by spin–orbit coupling and by correlation, which are left out, so the figures for any edge that is made of them are only a rough guide.", "The remaining notes are on the crystal's structure and ground state.", "The gap in r²SCAN is typically 20 to 30% too narrow, by our tests."], "caution": "Some of these results are doubtful; see the notes after them.", "values": {"electron_mass_mₑ": 0.55, "electron_masses_by_direction_mₑ": {"along c": 0.53, "along b": 0.55, "along a": 0.58}, "electron_density_of_states_mass_mₑ": 0.54, "effective_density_of_conduction_states_at_300_K_per_cm3": 1e+19, "conduction_bottom_at": "Γ", "distance_to_the_next_conduction_band_eV": 0.56, "hole_mass_mₑ": 7.3, "hole_masses_by_direction_mₑ": {"along b": 5.3, "along c": 5.7, "along a": 23}, "hole_density_of_states_mass_mₑ": 6.0, "effective_density_of_valence_states_at_300_K_per_cm3": 3.7e+20, "valence_top_at": "Γ", "distance_to_the_next_valence_band_eV": 0.0}, "structure": {"cell": {"a": 11.541, "b": 7.353, "c": 12.456}, "sites": [["K", "4c", 0.0466, 0.25, 0.0802], ["K", "4c", 0.4393, 0.25, 0.1069], ["Th", "4c", 0.4884, 0.25, 0.7363], ["Te", "4c", 0.1989, 0.25, 0.5764], ["Te", "8d", 0.2446, 0.5031, 0.8313], ["O", "4c", 0.0373, 0.25, 0.5789], ["O", "4c", 0.3014, 0.25, 0.8485], ["O", "4c", 0.3078, 0.25, 0.3033], ["O", "4c", 0.3583, 0.25, 0.5925], ["O", "8d", 0.0975, 0.0539, 0.8836], ["O", "8d", 0.1094, 0.0351, 0.2692], ["O", "8d", 0.1735, 0.0642, 0.6915], ["O", "8d", 0.1953, 0.0526, 0.4737]], "relaxed_in": "r²SCAN", "starting_structure": "a measured one from the Crystallography Open Database"}, "ground_state": {"method": "r²SCAN", "program": "dft", "energy_above_hull_meV_per_atom": 0, "magnetic_order": "none"}, "notes_on_the_results": {"on_the_method": {"known_error": "We have no test on bands as narrow as its holes', whose masses depend strongly on the functional, and whose real carriers often hop as small polarons."}}, "run_times": {"this_property": ["r²SCAN single point with band energies, 6 runs (72 atoms, 12 k-points): from 55 s (bands at 26 k-points) to 6.1 min (bands at 320 k-points) on 16 vCPUs (Intel Xeon), summing to 18 min.", "BoltzTraP2, band interpolation and Boltzmann transport (72 atoms, 22 bands, 226 irreducible k-points): 11 s on 4 vCPUs (AMD EPYC).", "Together these used 4.7 vCPU-hours."]}}